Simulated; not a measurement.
{"formula": "BaS2", "space_group": "C2/c", "property": "Seebeck coefficient against doping and temperature", "of": {"carriers": "electrons"}, "method": {"name": "Boltzmann equation at a constant relaxation time, on r²SCAN's bands with spin–orbit coupling and without rVV10", "program": "The DFT code and BoltzTraP2 26.3.1"}, "notes": ["BoltzTraP2 interpolated the bands from 635 k-points that symmetry leaves distinct, and misses further points near the edges by about 1 meV.", "Each mass is that of one parabolic band with as many electrons and the same conductivity or Seebeck coefficient.", "While one sign of carrier conducts, the coefficient depends on how the relaxation time changes with energy, and not on its length. The second set of values has scattering in proportion to the density of states, which in doped crystals missed measurements by more, nearly always falling short, and sometimes had the wrong sign.", "The highest power factor is sought among the dopings of 10¹⁷ to 10²¹ per cm³ that give the coefficient the carriers' own sign, and leave the Fermi level within 0.5 eV of the gap.", "Doping only moves the Fermi level in the static crystal's bands, which is crude at 10²¹ per cm³. Phonon drag and polarons are left out, and whether the crystal can be so doped or so heated isn't calculated.", "The remaining notes are on the crystal's structure and ground state.", "The gap in r²SCAN+rVV10 is typically 20 to 30% too narrow, by our tests."], "caution": "Some of these results are doubtful; see the notes after them.", "structure": {"cell": {"a": 9.302, "b": 4.739, "c": 9.03, "beta": 118.32}, "sites": [["Ba", "4e", 0, 0.1437, 0.25], ["S", "8f", 0.1612, 0.353, 0.0221]], "relaxed_in": "r²SCAN+rVV10", "starting_structure": "a measured one from the Crystallography Open Database"}, "values": {"net_doping_per_cm3": [1e+18, 1e+19, 1e+20, 1e+21], "seebeck_coefficient_microvolt_per_K": {"300 K": [-681, -484, -290, -108], "600 K": [-744, -546, -348, -147], "900 K": [-769, -570, -372, -169]}, "seebeck_coefficient_with_scattering_by_density_of_states_microvolt_per_K": {"300 K": [-560, -367, -209, -124], "600 K": [-733, -535, -344, -172], "900 K": [-786, -588, -391, -197]}, "seebeck_coefficient_by_axis_microvolt_per_K": {"best conducting": {"300 K": [-685, -487, -293, -109], "600 K": [-746, -548, -350, -148], "900 K": [-770, -572, -373, -170]}, "second": {"300 K": [-676, -478, -286, -106], "600 K": [-742, -544, -345, -146], "900 K": [-767, -569, -370, -168]}, "third": {"300 K": [-622, -425, -230, -32], "600 K": [-674, -475, -276, -72], "900 K": [-700, -501, -302, -99]}}, "conductivity_over_relaxation_time_1e18_per_ohm_m_s": {"300 K": [0.056, 0.56, 5.6, 54], "600 K": [0.054, 0.54, 5.4, 52], "900 K": [0.052, 0.52, 5.2, 51]}, "conductivity_over_relaxation_time_by_axis_1e18_per_ohm_m_s": {"best conducting": {"300 K": [0.13, 1.3, 13, 130], "600 K": [0.13, 1.3, 13, 120], "900 K": [0.12, 1.2, 12, 120]}, "second": {"300 K": [0.036, 0.36, 3.5, 34], "600 K": [0.034, 0.34, 3.3, 32], "900 K": [0.032, 0.32, 3.2, 31]}, "third": {"300 K": [0.0041, 0.04, 0.38, 2.1], "600 K": [0.0023, 0.023, 0.22, 1.4], "900 K": [0.0016, 0.016, 0.15, 1.1]}}, "undoped_seebeck_coefficient_microvolt_per_K": {"900 K": -862}, "undoped_seebeck_coefficient_with_scattering_by_density_of_states_microvolt_per_K": {"900 K": -1066}, "undoped_seebeck_coefficient_by_axis_microvolt_per_K": {"best conducting": {"900 K": -942}, "second": {"900 K": -752}, "third": {"900 K": 471}}, "undoped_conductivity_over_relaxation_time_1e18_per_ohm_m_s": {"900 K": 0.00025}, "undoped_conductivity_over_relaxation_time_by_axis_1e18_per_ohm_m_s": {"best conducting": {"900 K": 0.00057}, "second": {"900 K": 0.00016}, "third": {"900 K": 2.1e-05}}, "undoped_carriers_of_each_sign_per_cm3": {"900 K": 4200000000000000.0}, "fermi_level_above_the_conduction_band_bottom_eV": {"300 K": [-0.12, -0.06, 0.01, 0.1], "600 K": [-0.31, -0.19, -0.07, 0.08], "900 K": [-0.51, -0.33, -0.15, 0.06]}, "conductivity_mass_in_electron_masses": {"300 K": [0.5, 0.5, 0.5, 0.52], "600 K": [0.52, 0.52, 0.52, 0.54], "900 K": [0.54, 0.54, 0.54, 0.55]}, "seebeck_mass_in_electron_masses": {"300 K": [4.3, 4.3, 4.4, 3.9], "600 K": [3.5, 3.5, 3.5, 3.0], "900 K": [2.8, 2.8, 2.8, 2.4]}, "highest_power_factor_over_relaxation_time_1e10_W_per_m_K2_s": {"300 K": 73, "600 K": 120, "900 K": 150}, "doping_at_that_power_factor_per_cm3": {"300 K": 5e+20, "600 K": 7e+20, "900 K": 9e+20}, "seebeck_coefficient_at_that_power_factor_microvolt_per_K": {"300 K": -159, "600 K": -178, "900 K": -183}, "gap_of_these_bands_eV": 1.93}, "ground_state": {"method": "r²SCAN+rVV10", "program": "dft", "energy_above_hull_meV_per_atom": 6, "magnetic_order": "none"}, "notes_on_the_results": {"notes": ["The bands have a gap of 1.93 eV, against a gap of 1.94 eV without spin–orbit coupling.", "Within 0.3 eV of their bottom, the conduction bands have minima at the zone-boundary point k = (1, 0, 0) (one valley), at the zone-boundary point k = (0.5, 0.5, −0.5) (2 valleys, 0.03 eV higher) and at the zone-boundary point k = (1, 0, −0.5) (one valley, 0.12 eV higher). Here k is in the reciprocal axes of the conventional cell. Valleys with a barrier of under 15 meV between them count as one.", "The undoped values hang on the gap, and the coefficient above all on the assumption that electrons and holes have the same relaxation time. At 900 K they hold only for a perfect crystal, since a real one's defects can outnumber so few carriers. At 900 K the coefficient can be tens of μV/K off, since the sums count no state over 18 kT from the Fermi level. At 300 and 600 K the gap is too wide for the sums to give them.", "The values without an axis are for grains of all orientations side by side. In so low a symmetry the axes are the conductivity's principal ones, which are found anew at each doping and temperature. It can conduct under 5% as well along the third as it does at best, so the coefficient there is of little use.", "The remaining notes are on the crystal's structure and ground state.", "Learned potentials relaxed some other structures of this formula and put them higher, and DFT didn't calculate them, so one may still be lower."], "on_the_method": {"known_error": "In our only tests with gaps over 1 eV in r²SCAN, on three oxides and TiCoSb, whose gaps reach 2.2 eV, it fell short of all 14 measured coefficients, typically by a third."}}, "run_times": {"this_property": ["r²SCAN single point, 2 runs (6 atoms): 5 s (64 k-points) and 9 s (240 k-points) on 4 vCPUs (AMD EPYC).", "r²SCAN single point with band energies, 2 runs (6 atoms, 64 k-points): 6 s (bands at 20 k-points) and 10 s (bands at 103 k-points) on 4 vCPUs (AMD EPYC).", "r²SCAN+SOC single point with band energies, 4 runs (6 atoms, 64 k-points): from 10 s (bands at 29 k-points) to 30 s (bands at 274 k-points) on 16 vCPUs (AMD EPYC), summing to 78 s.", "BoltzTraP2, band interpolation and Boltzmann transport (6 atoms, 6 bands, 635 irreducible k-points): 25 s on 4 vCPUs (Intel Xeon).", "BoltzTraP2, band interpolation and search for valleys (6 atoms, 6 bands, 635 irreducible k-points): 31 s on 4 vCPUs (AMD EPYC).", "Together these used 27 vCPU-minutes."]}}